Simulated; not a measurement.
{"formula": "Sb6O13", "space_group": "P2_1/m", "property": "orbital make-up of the electronic states", "method": {"name": "r²SCAN, with Löwdin's projections of the states", "program": "our DFT code", "known_error": "In our tests on 61 crystals, our DFT code and VASP agreed within 0.05 eV on a centre and 1 point on a share nine times in ten, but another choice of orbitals often changes a share by 10 to 60% of itself, and typically moves a centre by 0.1 eV, or by 0.3 for an early metal's d and 0.7 for a metal's p."}, "notes": ["Our DFT code projects the states on free atoms' orbitals, made orthogonal by Löwdin's method, and our own script averages over energy, so counts and shares are approximate.", "A shell's centre is the mean energy of the middle 80% of its filled states, over all its element's atoms, and its marks are the means around their 10% and 90% points. Its count includes its share of the bonds, so a formally empty shell has one too.", "What a shell has below the lowest energy that is counted, as in the 2s bands of N, O and F, is left out, so its count can be short.", "Energies are from the valence-band top, and states are counted down to −12 eV, or −17 for Sb 5s. A shell may have gaps between its marks, so its centre is a mean and needn't be a level. Weight in a distant band can pull a mark far out, and the centre too.", "The shares of the highest filled and the lowest empty state are means over any states that are degenerate with them. Those within 0.3 eV can differ, since a flatter band nearby can outweigh that state.", "The rest of the states lies in shells that aren't named, such as most elements' outer s, or in no orbital, as between the atoms.", "These states are calculated without spin–orbit coupling, which would split Sb 5p.", "The remaining notes are on the crystal's structure and ground state.", "The gap in r²SCAN is typically 20 to 30% too narrow, by our tests."], "structure": {"cell": {"a": 7.317, "b": 7.338, "c": 10.212, "beta": 91.02}, "sites": [["Sb", "2a", 0, 0, 0], ["Sb", "2b", 0.5, 0, 0], ["Sb", "2c", 0, 0, 0.5], ["Sb", "2e", 0.2362, 0.25, 0.2757], ["Sb", "2e", 0.247, 0.25, 0.7475], ["Sb", "2e", 0.7386, 0.25, 0.7467], ["O", "2e", 0.0224, 0.25, 0.4199], ["O", "2e", 0.0519, 0.25, 0.1334], ["O", "2e", 0.4931, 0.25, 0.6842], ["O", "2e", 0.5047, 0.25, 0.0685], ["O", "2e", 0.9909, 0.25, 0.8336], ["O", "4f", 0.1853, 0.0534, 0.6287], ["O", "4f", 0.1917, 0.5486, 0.3689], ["O", "4f", 0.2862, 0.0586, 0.8848], ["O", "4f", 0.3017, 0.55, 0.1265]], "relaxed_in": "r²SCAN", "starting_structure": "a calculated one from the Materials Project"}, "values": {"filled_shells": {"Sb 5s": {"electrons_per_atom": 1.0, "centre_eV": -7.59, "lower_mark_eV": -10.0, "upper_mark_eV": -0.9}, "Sb 5p": {"electrons_per_atom": 1.2, "centre_eV": -4.98, "lower_mark_eV": -7.3, "upper_mark_eV": -2.4}, "O 2p": {"electrons_per_atom": 5.0, "centre_eV": -3.16, "lower_mark_eV": -7.1, "upper_mark_eV": -1.1}}, "shares_within_0.3_eV_of_the_valence_band_top_percent": {"O 2p": 66, "Sb 5s": 27, "Sb 5p": 4, "the rest": 3}, "shares_within_0.3_eV_of_the_conduction_band_bottom_percent": {"Sb 5s": 47, "O 2p": 31, "Sb 5p": 5, "the rest": 17}, "shares_of_the_highest_filled_state_percent": {"O 2p": 68, "Sb 5s": 29, "Sb 5p": 1, "the rest": 2}, "shares_of_the_lowest_empty_state_percent": {"Sb 5s": 50, "O 2p": 31, "Sb 5p": 1, "the rest": 17}}, "ground_state": {"method": "r²SCAN", "program": "our DFT code", "energy_above_hull_meV_per_atom": 56, "magnetic_order": "none"}, "run_times": {"this_property": ["Our DFT code, r²SCAN single point with density of states (38 atoms, 48 k-points, 384-point k-mesh for the density of states): 77 s on 16 vCPUs (AMD EPYC)."]}}